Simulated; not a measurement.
{"formula": "Sc8Zr2In", "space_group": "C2/m", "property": "magnetic ordering temperature, exchange couplings and magnons", "method": {"name": "r²SCAN linear response, with a classical Monte Carlo", "program": "The DFT code and UppASD 6.0.2"}, "notes": ["The spins are turned slightly, with all the electrons free to relax, and the energy is mapped on E = −Σ J e·e over pairs of unit vectors, so a positive J favours parallel spins.", "The response is on a k-mesh of 405 points, with 122 empty bands and a smearing of 0.1 eV.", "The model leaves out anisotropy, which can hold a collinear order against a small gain.", "The Curie–Weiss temperature is much rougher than an ordering temperature, and can have the wrong sign where couplings compete.", "A coupling's neighbours are the number of such pairs that an atom of its first site has, on average.", "An element's sites are numbered as they come in the structure."], "caution": "Some of these results are doubtful; see the notes after them.", "values": {"curie_temperature_K": null, "mean_field_temperature_K": null, "curie_weiss_temperature_K": 62, "model_keeps_the_order": false, "magnon_bandwidth_meV": null, "mean_spins_with_what_they_induce_μB": {"Sc3": 0.41, "Sc4": 0.67}, "chief_couplings": [{"pair": "Sc4–Sc4", "distance_Å": 3.2, "neighbours": 1, "J_meV": 12.3}, {"pair": "Sc4–Sc4", "distance_Å": 5.55, "neighbours": 2, "J_meV": -3.2}, {"pair": "Sc3–Sc4", "distance_Å": 3.29, "neighbours": 2, "J_meV": 5.5}, {"pair": "Sc3–Sc4", "distance_Å": 5.6, "neighbours": 2, "J_meV": 1.3}, {"pair": "Sc3–Sc4", "distance_Å": 5.6, "neighbours": 2, "J_meV": 0.9}, {"pair": "Sc3–Sc4", "distance_Å": 5.6, "neighbours": 2, "J_meV": -0.1}, {"pair": "Sc3–Sc4", "distance_Å": 6.49, "neighbours": 1, "J_meV": -2.0}, {"pair": "Sc3–Sc4", "distance_Å": 6.49, "neighbours": 2, "J_meV": -0.8}, {"pair": "Sc3–Sc3", "distance_Å": 4.54, "neighbours": 2, "J_meV": 1.5}, {"pair": "Sc3–Sc3", "distance_Å": 5.51, "neighbours": 2, "J_meV": 1.8}]}, "structure": {"cell": {"a": 16.596, "b": 4.541, "c": 7.266, "beta": 105.2}, "sites": [["Sc", "4i", 0.0946, 0, 0.4412], ["Sc", "4i", 0.1811, 0, 0.9039], ["Sc", "4i", 0.36, 0, 0.8197], ["Sc", "4i", 0.4565, 0, 0.276], ["Zr", "4i", 0.2805, 0, 0.3804], ["In", "2a", 0, 0, 0]], "relaxed_in": "r²SCAN", "starting_structure": "a calculated one from the Alexandria database"}, "ground_state": {"method": "r²SCAN", "program": "dft", "energy_above_hull_meV_per_atom": 59, "magnetic_order": "ferromagnetic", "kind_of_order_is_decided_in_this_method": false}, "notes_on_the_results": {"notes": ["In this calculation it is a metal. The moments on Sc1 (0.12 μB) and Sc2 (0.21 μB) count as induced, and not as spins.", "All of one atom's couplings add up to: Sc3 +19.1, Sc4 +16.8 meV. The model fades them out between 7 and 14 Å, and each sum is of the faded ones, though the chief couplings are given whole.", "Cooled in UppASD, the model ends in a spiral or canted state, 2.1 meV per spin below this order. That gain is 19.0% of the cooled state's energy. In that state the Sc4–Sc4 pairs at 5.55 Å that are parallel in this order have a mean cosine of −0.67, and the Sc3–Sc4 pairs at 6.49 Å that are parallel in this order have a mean cosine of −0.66.", "In a classical Monte Carlo (UppASD) the cooled state orders at 47 K, against 88 K in mean field. Since that state isn't the collinear order that was calculated, neither of its temperatures is given as a value. Couplings from small turns may not hold so far from the calculated order, so they suggest only that turning some spins would lower it. Moments this small change their size as they turn, which the model leaves out, so the temperatures may be wrong by a factor of two or more.", "The remaining notes are on the crystal's structure and ground state.", "The magnetic order is undecided, since the lowest states are too close to rank with confidence. DFT often gives a metal weak moments that the real one lacks, so this one's may not be real."]}, "run_times": {"this_property": ["r²SCAN single point (11 atoms, 72 k-points, spin-polarised, light settings): 27 s on 4 vCPUs (AMD EPYC).", "r²SCAN single point with exchange couplings (11 atoms, 405 k-points, spin-polarised): 71 min on 16 vCPUs (AMD EPYC).", "UppASD, classical Heisenberg Monte Carlo temperature scan with the model's ground state (4 spins and 324 couplings per cell, supercells of some thousands of spins): 30 s on 16 vCPUs (AMD EPYC).", "Together these used 19 vCPU-hours."]}}